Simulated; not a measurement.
{"formula": "NiPt", "space_group": "P4/mmm", "property": "surface energy and work function", "of": {"face": "(0 0 1)", "terminations": ["Ni, with Pt at 1.79 Å beneath it as cut", "Pt, with Ni at 1.79 Å beneath it as cut"]}, "method": {"name": "r²SCAN on a slab", "program": "dft", "known_error": "In our r²SCAN tests on four faces of Fe and Ni, work functions were 0.25 to 1.0 eV too low, and Fe's mean surface energy matched measurement; other magnets' are untested."}, "notes": ["The slab was started in the crystal's magnetic order, and no other was tried at the face.", "The surface stress is rough: in our test on one face of a metal, it went from 0.8 to 1.9 N/m with the mesh and the thickness.", "The moments are sizes, for each element's outermost atoms, however deep those lie. Each is within a sphere whose radius is about 0.4 of its atom's shortest bond, so a change in that bond at the face changes the value by that alone.", "The cut breaks 54.5 Ni–Pt (2.62 Å) bonds per nm², for the two new faces together.", "The slab's two sides differ, so its energy and stress are their means, and any pair of numbers is in the order of the terminations.", "The slab is bare and stoichiometric. A learned potential (PET-OMat) chose its cut and starting positions, from which r²SCAN relaxed it, with its middle held. A reconstruction may have been missed, and no other thickness was tried.", "The values leave out spin–orbit coupling.", "The remaining notes are on the crystal's structure and ground state.", "r²SCAN can give a metal moments that are too large, or that the real one lacks, and can choose the wrong order."], "caution": "The crystal's structure or ground state is in some doubt; see the notes after the results.", "structure": {"cell": {"a": 2.71, "c": 3.572}, "sites": [["Ni", "1a", 0, 0, 0], ["Pt", "1d", 0.5, 0.5, 0.5]], "relaxed_in": "r²SCAN", "starting_structure": "a calculated one from the Materials Project", "slab": {"atoms": 8, "thickness_A": 14.3, "surface_cell": {"a": 2.71, "b": 2.71, "gamma": 90.0}}}, "values": {"mean_surface_energy_J_per_m2": 2.3, "work_function_eV": [4.75, 5.52], "mean_tensile_surface_stress_averaged_over_directions_N_per_m": 2.3, "outer_atoms_move_out_from_slab_middle_A": [{"Ni": -0.09}, {"Pt": -0.05}], "moment_within_spheres_of_topmost_atoms_μB": [{"Ni": 0.99, "Pt": 0.4}, {"Ni": 1.07, "Pt": 0.37}], "their_moment_within_spheres_in_the_crystal_μB": [{"Ni": 0.97, "Pt": 0.4}, {"Ni": 0.97, "Pt": 0.4}]}, "ground_state": {"method": "r²SCAN", "program": "dft", "energy_above_hull_meV_per_atom": 0, "magnetic_order": "ferromagnetic"}, "notes_on_the_results": {"notes": ["Another cut of this face gives 2.37 J/m².", "The remaining notes are on the crystal's structure and ground state.", "Learned potentials relaxed some other structures of this formula and put them higher, and DFT didn't calculate them, so one may still be lower."]}, "run_times": {"this_property": ["The learned potential PET-OMat, screening and relaxations of candidate slabs, 3 runs (at most 96 atoms): from 15 s (1 face) to 50 s (12 faces) on 16 vCPUs (Intel Xeon), summing to 84 s.", "r²SCAN relaxation in a fixed cell, 5 runs (spin-polarised, cell with vacuum): from 78 s (8 atoms, 196 k-points, 3 steps) to 17 min (24 atoms, 84 k-points, 5 steps) on 16 vCPUs, summing to 34 min.", "r²SCAN single point, 5 runs (spin-polarised): from 63 s (4 atoms, 3,800 k-points) to 7.0 min (24 atoms, 160 k-points, cell with vacuum) on 16 vCPUs, summing to 19 min.", "r²SCAN single point, 5 runs (spin-polarised): from 35 s (2 atoms, 7,600 k-points) to 3.3 min (8 atoms, 400 k-points, cell with vacuum) on 4 vCPUs, summing to 8.3 min.", "Together these used 15 vCPU-hours.", "These runs were for 5 cuts of its faces together."]}}